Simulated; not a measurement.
{"formula": "ZrTi2Pd8", "space_group": "C2/m", "property": "electric field gradients and quadrupole couplings", "method": {"name": "r²SCAN", "program": "our DFT code", "known_error": "In our tests on 74 crystals, 83 quadrupole couplings of various elements lay typically 10% from the measured ones, and within 25% four times in five, though small ones can be far off."}, "notes": ["The gradients are for atoms at rest. Vzz is the tensor's principal value of largest size. A coupling is the size of eQVzz/h, for the isotope's tabulated quadrupole moment Q (Stone, IAEA, INDC(NDS)-0833, 2021). A site's number counts its element's sites in the structure's order."], "caution": "Some of these results are doubtful; see the notes after them.", "structure": {"cell": {"a": 14.079, "b": 3.973, "c": 6.442, "beta": 108.97}, "sites": [["Zr", "2a", 0, 0, 0], ["Ti", "4i", 0.2809, 0, 0.3376], ["Pd", "4i", 0.106, 0, 0.4598], ["Pd", "4i", 0.1807, 0, 0.9152], ["Pd", "4i", 0.3524, 0, 0.7968], ["Pd", "4i", 0.4586, 0, 0.2743]], "relaxed_in": "r²SCAN", "starting_structure": "a calculated one from the Alexandria database"}, "values": {"sites": {"Zr": {"Vzz_1e21_V_per_m2": -2.5, "asymmetry": 0.97, "isotope": "91Zr", "quadrupole_coupling_size_MHz": 10.7, "highest_NQR_line_MHz": 2.83}, "Ti": {"Vzz_1e21_V_per_m2": -0.36, "asymmetry": 0.55, "Vzz_axis": "towards a neighbouring Pd", "isotope": "49Ti", "quadrupole_coupling_size_MHz": 2.12, "highest_NQR_line_MHz": 0.441}, "Pd1": {"Vzz_1e21_V_per_m2": 4.67, "asymmetry": 0.79, "isotope": "105Pd", "quadrupole_coupling_size_MHz": 74.5, "highest_NQR_line_MHz": 20.4}, "Pd2": {"Vzz_1e21_V_per_m2": 2.95, "asymmetry": 0.59, "isotope": "105Pd", "quadrupole_coupling_size_MHz": 47.0, "highest_NQR_line_MHz": 13.3}, "Pd3": {"Vzz_1e21_V_per_m2": -11.6, "asymmetry": 0.49, "isotope": "105Pd", "quadrupole_coupling_size_MHz": 185, "highest_NQR_line_MHz": 53.3}, "Pd4": {"Vzz_1e21_V_per_m2": -4.15, "asymmetry": 0.84, "isotope": "105Pd", "quadrupole_coupling_size_MHz": 66.3, "highest_NQR_line_MHz": 18.0}}}, "ground_state": {"method": "r²SCAN", "program": "our DFT code", "energy_above_hull_meV_per_atom": 65, "magnetic_order": "none"}, "notes_on_the_results": {"notes": ["The gradient at Pd1, Pd2, Pd3 and Pd4 is what is left of large parts that cancel. In our repeats of gradients over 0.3 × 10²¹ V/m² that passed our other checks, our DFT code's and VASP's sizes differed by over a quarter at 3 of 36 sites of Pd and 12 of 55 of Pt.", "At Zr, Pd1, Pd2, Pd3 and Pd4, a coarser mesh of k-points may change the gradient by up to a quarter, or by 0.04 × 10²¹ V/m² where it is small.", "Where the asymmetry is near 1, Vzz's sign and axis say little."]}, "run_times": {"this_property": ["Our DFT code, r²SCAN single point with electric field gradients, 2 runs (11 atoms): 27 s (600 k-points) and 38 s (1,250 k-points) on 16 vCPUs (Intel Xeon)."]}}